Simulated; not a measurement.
{"formula": "Cs2AcNp3O12", "space_group": "C2/m", "property": "Mössbauer parameters", "of": {"nucleus": "237Np"}, "method": {"name": "r²SCAN", "program": "dft", "known_error": "In our tests its isomer shifts missed 6 measured ones by 6 mm/s on average, of a range of 92."}, "notes": ["The parameters are for atoms at rest. They are calculated with harder PAW data than usual. Velocities are for the γ ray of 59.54 keV. They are calculated without the U, on the structure and in the magnetic order that r²SCAN+U gave. The coupling is eQVzz, for the ground level's tabulated quadrupole moment Q of +3886 mb (Stone, IAEA, INDC(NDS)-0833, 2021). A site's number counts its element's sites in the structure's order.", "The isomer shift is against NpAl₂, from the density at the nucleus by a straight line that is fitted to the measured shifts of 6 sites. So few sites, of which only one is in a metal, make the known error itself unsure. The one of Np(VI) was missed by 16 mm/s when it was left out of the fit. We haven't compared this nucleus's calculated couplings with measured ones.", "Spin–orbit coupling is left out, which can move the gradients at and beside Np. In our tests it moved some heavy elements' by next to nothing, and Bi's in Bi₂Se₃ by over half.", "The gradients are those of the magnetic state, whose order, uneven filling of the orbitals or slight distortion can give a site a gradient or an asymmetry that the structure's symmetry forbids.", "The remaining notes are on the crystal's structure and ground state.", "The ground state's moments on neptunium are the spins alone, without the orbital moments that spin–orbit coupling brings. The real moments on neptunium, and their order, may be quite different, or they may vanish.", "With spin–orbit coupling a gap in r²SCAN+U is usually too narrow, so it needn't be nearer the real one than the gap without.", "r²SCAN+U can choose the wrong magnetic order, or give one to a crystal that really has none.", "With a U, an order of the f orbitals can distort a crystal far more than it really does."], "caution": "The crystal's structure or ground state is in some doubt; see the notes after the results.", "values": {"sites": {"Np1": {"isomer_shift_mm_per_s": -80, "quadrupole_coupling_mm_per_s": null}, "Np2": {"isomer_shift_mm_per_s": -58, "quadrupole_coupling_mm_per_s": null}}, "mean_isomer_shift_mm_per_s": -65}, "structure": {"cell": {"a": 12.815, "b": 8.018, "c": 7.229, "beta": 119.44}, "sites": [["Cs", "4i", 0.3907, 0, 0.6311], ["Ac", "2a", 0, 0, 0], ["Np", "2c", 0, 0, 0.5], ["Np", "4e", 0.25, 0.25, 0], ["O", "4i", 0.1343, 0, 0.477], ["O", "4i", 0.3111, 0, 0.0164], ["O", "8j", 0.0656, 0.1758, 0.7532], ["O", "8j", 0.1907, 0.1931, 0.1832]], "relaxed_in": "r²SCAN+U (U = 1 eV on Np)", "starting_structure": "a calculated one from the Alexandria database"}, "ground_state": {"method": "r²SCAN+U", "program": "dft", "energy_above_hull_meV_per_atom": 0, "magnetic_order": "antiferromagnetic"}, "notes_on_the_results": {"notes": ["At Np1 the calculation gives a quadrupole coupling eQVzz of +240.30 mm/s, from Vzz = +123 along a (towards a neighbouring O) and η = 0.48, with Vzz in 10²¹ V/m².", "At Np2 the calculation gives a quadrupole coupling eQVzz of +120.71 mm/s, from Vzz = +61.7 at 14° to its shortest bond (to O) and η = 0.14, with Vzz in 10²¹ V/m².", "No quadrupole coupling is given as a value, since the f shell may be partly filled, and this calculation can't be relied on for which of its orbitals are filled.", "No hyperfine field is given, since at Np it usually comes mostly from the 5f electrons' orbital moment, which needs spin–orbit coupling.", "The remaining notes are on the crystal's structure and ground state.", "The crystal's relaxation moved far from the starting structure.", "The crystal's relaxation began in space group R-3m with 18 atoms in the primitive cell, and didn't keep that symmetry.", "The electrons with a U may settle in several states, and this is the lowest that a search found in this cell."]}, "run_times": {"this_property": ["r²SCAN single point, 2 runs (18 atoms, spin-polarised): 21 s (30 k-points) and 2.0 min (5×5×5 k-mesh) on 16 vCPUs.", "r²SCAN single point with electric field gradients (18 atoms, 5×5×5 k-mesh, spin-polarised, 800 eV cutoff): 2.1 min on 16 vCPUs (AMD EPYC).", "Together these used 71 vCPU-minutes."]}}